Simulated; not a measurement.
{"formula": "RbMgPdF6", "space_group": "Imma", "property": "refractive index and optical absorption", "method": {"name": "r²SCAN by independent particles, moved to HSE06's gap, without excitons, local fields, phonons or spin–orbit coupling", "program": "dft", "known_error": "We have no test on magnets, and in our tests on 54 other crystals with direct gaps over 1.2 eV, it missed the refractive index measured below the gap by 3% on average."}, "notes": ["The onsets share the error of HSE06's gap. In our one test on a magnet of a 4d or 5d metal HSE06's gap was about 2 eV wider than the measured one, and in 44 magnetic insulators of 3d metals it missed by 0.7 eV on average.", "Coordinates of k are in the reciprocal axes of the conventional cell.", "The remaining notes are on the crystal's structure and ground state.", "r²SCAN can choose the wrong magnetic order, or give one to a crystal that really has none."], "caution": "Some of these results are doubtful; see the notes after them.", "values": {"refractive_index_at_long_wavelengths": 1.6, "electronic_permittivity": 2.57, "refractive_index_at_589_nm": 1.67, "refractive_index_at_589_nm_by_polarisation": {"along a": 1.59, "along b": 1.84, "along c": 1.56}, "birefringence_at_long_wavelengths": 0.165, "birefringence_at_589_nm": 0.283, "abbe_number": 8.8, "onset_of_direct_absorption_at_1_per_μm_eV": 2.95, "onset_above_band_gap_eV": 0.01, "onset_of_direct_absorption_at_10_per_μm_eV": 3.3, "direct_absorption_at_589_nm_per_μm": 0, "efficiency_of_an_ideal_solar_cell_0.5_μm_thick_by_direct_absorption_percent": 2.8}, "structure": {"cell": {"a": 7.153, "b": 7.76, "c": 10.168}, "sites": [["Rb", "4e", 0, 0.25, 0.6032], ["Mg", "4c", 0.25, 0.25, 0.25], ["Pd", "4a", 0, 0, 0], ["F", "4e", 0, 0.25, 0.3144], ["F", "4e", 0, 0.25, 0.9071], ["F", "16j", 0.2026, 0.0616, 0.1202]], "relaxed_in": "r²SCAN", "starting_structure": "a calculated one from the Alexandria database"}, "ground_state": {"method": "r²SCAN", "program": "dft", "energy_above_hull_meV_per_atom": 43, "magnetic_order": "antiferromagnetic"}, "notes_on_the_results": {"notes": ["Every transition is moved up by 1.78 eV, which makes the least direct gap 2.94 eV, as in HSE06. That is also its band gap.", "The transition across r²SCAN's least direct gap, at a point near k = (0.44, 0.5, 0.47), is weak: its Kane energy 2|p|²/m is 0.01 eV, as a mean over polarisations (0.00 along a, 0.04 along b and 0.00 along c). No transition at that point up to 3.0 eV higher has a mean Kane energy of 1 eV.", "Some polarisation reaches 1 per μm at 2.94 eV, but from 3.03 to 3.25 eV none does, and only at 3.44 eV do they all. By axis, it is first reached at 3.44 eV along a, 2.94 eV along b and 3.31 eV along c. In between, the strongest absorption falls back to 0.00 per μm, at 3.20 eV.", "Up to 10 eV, the mean ε₂, smoothed by 0.1 eV, has 5 peaks, of which the lowest in energy and the most prominent are 4.0 at 3.4 eV, 0.57 at 4.9 eV, 2.8 at 6.5 eV and 2.5 at 7.8 eV.", "Sunlight (AM1.5G) offers 2.2 mA/cm² above the band gap of 2.94 eV, of which a film 500 nm thick on a mirror, with no reflection at its front, absorbs 1.2. With only the radiative loss of a perfect absorber with that gap, a film's efficiency would be 2.8%. That is as uncertain as the absorption near the edge.", "The shift exceeds the gap that it corrects, so the strength of the absorption near the edge is uncertain. Where that absorption is strong, the index is uncertain too, even at long wavelengths. In a magnet one shift for all transitions is crude, and those within an ion's own shell, which colour many such crystals, are missing.", "A weaker band lies below the main absorption, and the onset at 1 per μm may be either's.", "The remaining notes are on the crystal's structure and ground state.", "Without a U, the gap in r²SCAN of a compound with moments on an open d shell can be several times too narrow."]}, "run_times": {"this_property": ["HSE06 single point with band energies (18 atoms, 3×3×3 k-mesh, bands at 7 k-points, spin-polarised): 52 s on 16 vCPUs (Intel Xeon).", "r²SCAN single point with independent-particle optics (18 atoms, 144 k-points, 72-point k-mesh for the optics, 148 bands, k·p interpolation between the k-points, spin-polarised): 44 s on 16 vCPUs (Intel Xeon).", "r²SCAN single point with independent-particle optics (18 atoms, 144 k-points, 1 k-point for the optics, 34 empty bands, spin-polarised): 54 s on 16 vCPUs (Intel Xeon).", "Together these used 40 vCPU-minutes."]}}